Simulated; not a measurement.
{"title": "A matched pair for the selective deposition of Mo: Mo(cht)(CO)₃, with SiMe₂(NMe₂)₂ as the inhibitor, on Mo(110) and on Si₃N₄", "precursor": "Mo(cht)(CO)₃ [tricarbonyl(cycloheptatriene)molybdenum]", "inhibitor": "SiMe₂(NMe₂)₂ [bis(dimethylamino)dimethylsilane]", "co-reactant": "H₂ [hydrogen]", "series": ["Selective deposition: each precursor, after SiMe₂(NMe₂)₂ [bis(dimethylamino)dimethylsilane], on two surfaces. The first is bare Mo(110), and the second is amorphous Si₃N₄ with 4.3 NH₂ and 4.3 NH per nm²", "Selective deposition: Mo(cht)(CO)₃ [tricarbonyl(cycloheptatriene)molybdenum], after each inhibitor, on two surfaces. The first is bare Mo(110), and the second is amorphous Si₃N₄ with 4.3 NH₂ and 4.3 NH per nm²"], "method": "Plane-wave PAW DFT, on periodic slabs. Learned potentials quenched any glass and proposed the poses and paths, and r²SCAN+rVV10 refined the lowest, so it gives the structures, bond lengths and charges. The other functionals' energies are single points on those structures, with hybrids only where the slab has a gap. A lower pose or path may exist, and only a few sorts of first reaction were searched. On a layer those were up to three sorts at what is left of the surface, and one attack on the inhibitor.", "known_errors": "Such calculations failed our test of whether they predict a measured selectivity. A kinetic rule, which we fixed beforehand, turned their energies into a call of growth on one surface, on the other, or with no selectivity. It was right for 22 of 50 published cases (44%), where always saying “no selectivity” is right for 25. Of the 25 selective cases it got 6 and had 3 backwards, and it called 9 of the other 25 selective. Where all the functionals agreed it was right for 19 of 38. On 24 further cases it got 11, as does that same guess. This tests the slabs, the energies and that rule together, and says nothing of any one energy's accuracy. The simpler comparisons of rates that are given here weren't tested themselves, and neither they nor the methods' agreement should be read as a forecast of whether or where a film grows. Each surface is one small, ideal patch, which is taken to stay as it is. A rate is that of the most reactive site that was found, however scarce, so a face with few such sites can seem as reactive as one with many. Steps, grain boundaries, dirt, later reactions, the precursor's decomposition in the gas and the growth of nuclei are left out, so a ratio of first steps' rates isn't a film's selectivity. This method's transition states missed our check against measurements: r²SCAN+rVV10 put 18 of 19, mostly of small molecules on silicon and metals, lower against the gas than experiments do, and was off by 0.38 eV on average (76% of their mean size, or 3.7 decades in a rate at 250 °C), and rev-vdW-DF2 by 0.30 eV (59%). A second check judged r²SCAN+rVV10's mean errors by pass marks that we fixed beforehand. Its measurements are mostly of small molecules, and its desorptions mostly of weakly bound ones, near 200 K. The 55 free-energy barriers to desorption from metals were 22% off, mostly too high, which passes, but is no better than guessing one value for all (rev-vdW-DF2 was 30% off, mostly too low, and misses). Without Au and Ag r²SCAN+rVV10's error is 32%, which would miss. The 31 on bare oxides and graphite were 18% off, which passes (rev-vdW-DF2 was 29% off, and misses). The 20 prefactors of desorption were 1.5 decades off, mostly too high, which only just passes, but is no better than guessing one value for all. The 16 free-energy barriers to a first reaction on metals were 26% off, mostly too low, which misses (rev-vdW-DF2 was 26% off, mostly too low, and misses). The 14 free-energy barriers to a layer's decomposition on metals were 51% off, mostly too high, which misses, and is no better than guessing one value for all (rev-vdW-DF2 was 50% off, and misses). The worst was four times too high, in a perfect layer that left its fragments no free site, and 3 more layers gave no value. The 10 chances that a precursor reacts at a collision were 4.2 decades off, too high in 8, which misses, and is no better than guessing one value for all (rev-vdW-DF2 was 4.0 decades off, too high in 8, and misses). About half of those references are our estimates from the dose that saturates a face, whereas the calculation is for its best site. The 12 chances that H₂ or CH₄ reacts at a collision with a metal were 1.6 decades off, too high in 12, which passes (rev-vdW-DF2 was 1.0 decades off, too high in 10, and passes). The 43 full layers' densities were 27% off, which misses. On metals the outcome was right for 42 of 43 molecules that react on heating, and 18 of 27 that leave whole, which misses. Another 5 of its slowest cases hadn't ended. No rate was checked for a precursor of Mo, Ru or Hf, on a native oxide, or for any precursor on a layer. The Si₃N₄ slab isn't in its lowest form. The values here count from the slab as it was prepared, unless they say otherwise.", "definitions": "Energies are electronic ones, in eV, with no zero-point term. A binding energy, a top and a reaction energy count from the surface and the molecule apart, and are negative where they lie lower. A reaction's top is its highest saddle, or what stands in for one, and its products may lie higher still. Its barrier is that top above the whole molecule's bound state, as it's given. No barrier was searched between that state and the gas or a path's start, so the desorption barrier is taken as the binding's size. A reaction's values are those of the site where its path was followed, and its product may lie lower at another. A table of the fastest reaction's rates takes each method's own fastest at each temperature. But on a layer each reaction's way in from the gas was followed too, and gives the top where it's the harder step. A layer's loss counts from the intact layer, with any co-reactant apart. It's that of one of the better-held molecules, so a weaker one may go sooner, and the last ones later. A method that has no value for it is given r²SCAN+rVV10's in the fates. Those and the uptakes are a freshly dosed layer's, before any co-reactant. A star marks what is bound to the surface, and ·H a molecule or ligand that has taken up a hydrogen.", "rates": {"about": "Rates are by transition-state theory, from each named method's energies on r²SCAN+rVV10's structures, with a value for each temperature. The spread is the range of the methods' logarithms. rev-vdW-DF2 and optB88-vdW are close kin, so their agreement shows little. Gases are ideal, with their translation, rigid rotation, symmetry number and spin. Calculated vibrations are r²SCAN+rVV10's harmonic ones, of the whole molecule and of the surface's light atoms that it engages. A small imaginary one counts as real, and any under 50 cm⁻¹ is raised to that. Estimated vibrations come from a rule of ours, which turns a gas's rigid motions into soft vibrations and is fitted to calculated ones, so their prefactors are only typical ones. On 919 calculated states, most of them outside that fit, it misses the free energy's thermal part by 12% on average (about 13-fold in a rate at 280 °C), and by far more with bulky ligands, so it's shifted to match a like calculated state where there is one. For a bulky precursor that is bonded or reacting on an insulator's layer, that shift instead comes from fits of ours to how tightly its structure is held, made on about 4,000 calculated states. With each face left out in turn, they miss those states' thermal part by 5% on average (about threefold in a rate at 250 °C). They're less sure in the most crowded states, and at a top that is no saddle. On a conductor's layer the same fits are used, and are less sure, since they were made on insulators. They're corrected there by half of their mean miss on the clean face, for that precursor or else for others. Every site is taken to cover 0.2 nm², to match the calculated one, to ignore its neighbours and to trap each molecule that strikes it while it's empty. Desorption follows from that by detailed balance. “At once” marks a constant over kT/h, about 10¹³ s⁻¹, where this theory fails and no spread is given. A reaction's rate is how fast an unreacted site is converted for good, if that were its only reaction. A product can fall back until its by-product leaves, or until a further step uses it up, which is assumed to take a second. Only the time that a site spends unreacted is counted, unless a reaction's note says otherwise, so a rate can exceed that step's. A layer's group that leaves as a molecule counts as lost only once it's in the gas. An H atom that splits off an arriving molecule on a metal is assumed not to return. The rate includes the wait for a molecule, so it can't exceed the collisions, and methods that all reach that limit may still differ on the barrier. Tunnelling, other conformers and a weakly bound molecule's free gliding are left out, so the spread isn't the whole error. These are single steps on an ideal face, and not rates of growth.", "celsius": [150, 250, 350], "pressures_Pa": {"precursor": 10, "inhibitor": 100, "co-reactant": 100}}, "surfaces": {"Mo(110)": {"is": "bare Mo(110)", "work_function_eV": {"r²SCAN+rVV10": 4.74}}, "Si₃N₄": {"is": "amorphous Si₃N₄ with 4.3 NH₂ and 4.3 NH per nm²", "note": "This is one patch of 1.2 nm² of one glass, whose sites differ from each other and from other patches'. Its top has tetrahedra that share an edge, which may be unusually reactive.", "slab's_band_edges_from_the_vacuum_eV": {"r²SCAN+rVV10": {"highest_filled": -4.53, "lowest_empty": -0.76}, "HSE06-D3(BJ)": {"highest_filled": -5.15, "lowest_empty": -0.75}}}}, "precursor_on_the_clean_surfaces": {"Mo(110)": {"cell": "1.12 nm², 64 atoms before the gas, 3×3 k-points and 540 eV", "doubts": ["Some of these results are doubtful; see the notes after them."], "whole_molecule": {"held_by": "4 bonds between its Mo and the face's Mo, 10 bonds between its C and the face's Mo and 4 bonds between its O and the face's Mo", "shortest_distances_Å": {"its Mo to the face's Mo": 2.72, "its C to the face's Mo": 2.2, "its O to the face's Mo": 2.12}, "its_most_stretched_bond": "Mo–C, by 48%", "bader_charge_of_the_bound_molecule_e": -2.9, "binding_energy_eV": {"r²SCAN+rVV10": -5.95, "rev-vdW-DF2": -5.33, "optB88-vdW": -4.95, "spread": "1.00 eV (17%)"}, "vibrations": "calculated", "desorption": {"log10_prefactor_per_second_at_250_C": 20.7, "log10_rate_constant_per_second": {"r²SCAN+rVV10": [-52.1, -38.1, -28.7], "rev-vdW-DF2": [-44.7, -32.1, -23.7], "optB88-vdW": [-40.2, -28.5, -20.6], "spread": [11.9, 9.6, 8.1]}}}, "fastest_reaction_by_r²SCAN+rVV10_at_250_C": {"equation": "Mo(cht)(CO)₃ → Mo(cht)(CO)₂* + CO*", "doubts": ["Some of these results are doubtful; see the notes after them."], "sort": "scission of its Mo–CO bond", "lengths_at_its_top_Å": {"Mo–C, parting": 2.58}, "bader_charge_of_the_gas's_atoms_at_its_end_e": -3.26, "reaction_energy_eV": {"r²SCAN+rVV10": -6.26, "rev-vdW-DF2": -5.57, "optB88-vdW": -5.29, "spread": "0.97 eV (15%)"}, "vibrations": "calculated", "log10_prefactor_per_second_at_250_C": 12.4, "notes_on_the_results": {"doubts": ["By r²SCAN+rVV10 at 250 °C its product mostly falls back, so its rate rests on the assumed further step, and would be higher if that is quicker, as when its parts move apart on the metal or one of them desorbs.", "One of its bonds parts where no saddle was located, so its saddle is that of another stage.", "Its reaction energy is that of a lower form of the product, to which no way was calculated."]}}, "notes_on_the_results": {"doubts": ["The bound molecule has a bond far longer than in the gas (Mo–C, by 48%), so it's only loosely called whole. Its binding, and the barriers that count from it, are those of a molecule that has already opened or partly come apart."]}}}, "inhibitor_on_the_clean_surfaces": {"Mo(110)": {"cell": "1.12 nm², 64 atoms before the gas, 3×3 k-points and 510 eV", "doubts": ["Some of these results are doubtful; see the notes after them."], "whole_molecule": {"held_by": "2 bonds between its N and the face's Mo, 2 bonds between its Si and the face's Mo and 2 bonds between its C and the face's Mo", "shortest_distances_Å": {"its N to the face's Mo": 2.25, "its Si to the face's Mo": 2.76, "its C to the face's Mo": 2.63}, "its_most_stretched_bond": "Si–N, by 16%", "bader_charge_of_the_bound_molecule_e": -0.75, "binding_energy_eV": {"r²SCAN+rVV10": -1.84, "rev-vdW-DF2": -1.55, "optB88-vdW": -1.46, "spread": "0.38 eV (21%)"}, "vibrations": "calculated", "desorption": {"log10_prefactor_per_second_at_250_C": 21.4, "log10_rate_constant_per_second": {"r²SCAN+rVV10": [-0.8, 3.5, 6.3], "rev-vdW-DF2": [2.6, 6.2, 8.7], "optB88-vdW": [3.7, 7.1, 9.4], "spread": [4.5, 3.6, 3.1]}}}, "fastest_reaction_by_r²SCAN+rVV10_at_250_C": {"equation": "SiMe₂(NMe₂)₂ → C₆H₁₇N₂Si* + H*, by C–H scission", "doubts": ["Some of these results are doubtful; see the notes after them."], "sort": "scission of one of its C–H bonds", "lengths_at_its_top_Å": {"C–H, parting": 1.44}, "bader_charge_of_the_gas's_atoms_at_its_end_e": -1.15, "reaction_energy_eV": {"r²SCAN+rVV10": -2.79, "rev-vdW-DF2": -2.43, "optB88-vdW": -2.37, "spread": "0.42 eV (15%)"}, "vibrations": "calculated and estimated", "log10_prefactor_per_second_at_250_C": 13.2, "notes_on_the_results": {"doubts": ["Its reaction energy is that of a lower form of the product, to which no way was calculated."]}}, "other_reactions": [{"equation": "SiMe₂(NMe₂)₂ → SiMe₂(NMe₂)* + NMe₂*", "doubts": ["Some of these results are doubtful; see the notes after them."], "r²SCAN+rVV10": {"reaction_energy_eV": -2.49}, "notes_on_the_results": {"doubts": ["On its path the molecule comes near its periodic image, so the values include that contact."]}}], "notes_on_the_results": {"doubts": ["The bound molecule comes within 3.0 Å of its periodic image, so its energy includes that contact."]}}, "Si₃N₄": {"whole_molecule": {"held_by": "1 hydrogen bond between its N and the face's H", "shortest_distances_Å": {"its N to the face's H": 2.31}, "bader_charge_of_the_bound_molecule_e": 0.0, "binding_energy_eV": {"r²SCAN+rVV10": -0.75, "rev-vdW-DF2": -0.66, "optB88-vdW": -0.92, "HSE06-D3(BJ)": -0.81, "ωB97M-V": -0.87, "spread": "0.26 eV (35%)"}, "vibrations": "calculated", "desorption": {"log10_prefactor_per_second_at_250_C": 18.2, "log10_rate_constant_per_second": {"r²SCAN+rVV10": [10.6, 12.0, 13.0], "rev-vdW-DF2": [11.7, 12.9, "at once"], "optB88-vdW": [8.6, 10.4, 11.7], "HSE06-D3(BJ)": [9.9, 11.5, 12.5], "ωB97M-V": [9.2, 11.0, 12.1], "spread": [3.1, 2.5, null]}}}, "fastest_reaction_by_r²SCAN+rVV10_at_250_C": {"equation": "N–H* + SiMe₂(NMe₂)₂ → N–SiMe₂(NMe₂)* + HNMe₂", "sort": "exchange of its NMe₂ with the face's N–H", "lengths_at_its_top_Å": {"N–H, parting": 1.69, "H–N, forming": 1.07, "Si–N, forming": 2.45}, "reaction_energy_with_the_by_product_in_the_gas_eV": {"r²SCAN+rVV10": -0.47, "rev-vdW-DF2": -0.41, "optB88-vdW": -0.56, "HSE06-D3(BJ)": -0.62, "ωB97M-V": -0.55, "spread": "0.21 eV (45%)"}, "desorption_barrier_of_the_by_product_eV": {"r²SCAN+rVV10": 0.43, "rev-vdW-DF2": 0.41, "optB88-vdW": 0.52, "HSE06-D3(BJ)": 0.48, "ωB97M-V": 0.45, "spread": "0.11 eV (26%)"}, "vibrations": "calculated", "log10_prefactor_per_second_at_250_C": 11.3}}}, "inhibitor_layers": {"Mo(110)": {"form": "a layer of SiC₆H₁₇N₂ from SiMe₂(NMe₂)₂, held by C–Mo and N–Mo bonds (SiMe₂(NMe₂)₂ → SiC₆H₁₇N₂* + ½ H₂)", "doubts": ["Some of these results are doubtful; see the notes after them."], "molecules_in_the_cell": 3, "molecules_per_nm2": 2.0, "height_Å": 5.6, "bonds_to_the_face": {"C–Mo": {"for_each_molecule": 2.3, "mean_Å": 2.39}, "N–Mo": {"for_each_molecule": 1.7, "mean_Å": 2.5}}, "share_of_the_face_hidden_from_above": 0.94, "widest_opening_from_above_Å": 1.3, "widest_opening_with_one_missing_Å": 5.2, "energy_of_adding_the_first_eV": {"r²SCAN+rVV10": -2.08, "rev-vdW-DF2": -1.85, "optB88-vdW": -1.8, "spread": "0.28 eV (13%)"}, "loss_by_heat": {"equation": "C₆H₁₇N₂Si* → CH₂* + C₅H₁₅N₂Si*", "doubts": ["Only the scission of one of each molecule's Si–C bonds was searched. Its other bonds may part far sooner.", "Some of these results are doubtful; see the notes after them."], "reaction_energy_eV": {"r²SCAN+rVV10": -0.36, "rev-vdW-DF2": -0.3, "optB88-vdW": -0.18, "spread": "0.18 eV (50%)"}, "vibrations": "calculated and estimated", "log10_rate_of_crossing_its_top_per_molecule_per_second": {"r²SCAN+rVV10": [10.2, 10.7, 11.1], "rev-vdW-DF2": [10.7, 11.1, 11.4], "optB88-vdW": [9.7, 10.3, 10.7], "spread": [1.0, 0.8, 0.7]}, "notes_on_the_results": {"doubts": ["By r²SCAN+rVV10 at 250 °C its product mostly falls back, so its rate of crossing is an upper limit on its decomposing by this path.", "In C₆H₁₇N₂Si* → CH₂* + C₅H₁₅N₂Si* nothing was followed to the gas. Its products lie where the path ended, which may be far above their lowest places. So the molecule may decompose nearly as fast as it crosses that top."]}}, "notes_on_the_results": {"doubts": ["The program warned of the cell with 4 molecules (density in vacuum)."]}}, "Si₃N₄": {"no_layer": "No layer was built, since by r²SCAN+rVV10 the whole molecule leaves within a second even at 100 °C, and no reaction that was found would leave a lasting product within an hour at 1 kPa and up to 400 °C."}}, "precursor_on_a_full_layer": {"Mo(110)": {"note": "These take the layer as given, though r²SCAN+rVV10 doesn't show it to stay at 150 or 250 or 350 °C.", "cell": "1.54 nm², with 166 atoms in the slab and its layer, 2×2 k-points and a cutoff of 540 eV", "whole_molecule": {"held_by": "no bond or hydrogen bond, going by distances", "shortest_distances_Å": {"its O to an inhibitor's H": 2.41}, "height_of_its_Mo_above_the_undisturbed_layer's_highest_heavy_atom_Å": 2.0, "bader_charge_of_the_bound_molecule_e": -0.38, "binding_energy_eV": {"r²SCAN+rVV10": -0.72, "rev-vdW-DF2": -0.59, "optB88-vdW": -0.84, "spread": "0.25 eV (35%)"}, "vibrations": "estimated", "desorption": {"log10_prefactor_per_second_at_250_C": 17.9, "log10_rate_constant_per_second": {"r²SCAN+rVV10": [10.7, 12.1, 13.0], "rev-vdW-DF2": [12.2, "at once", "at once"], "optB88-vdW": [9.2, 10.9, 12.0], "spread": [3.0, null, null]}}}, "other_reactions": [{"equation": "[C₆H₁₇N₂Si]* + Mo(cht)(CO)₃ → [C₆H₁₇N₂Si]Mo(cht)(CO)₂* + CO, where the inhibitor's group is in square brackets", "doubts": ["Some of these results are doubtful; see the notes after them."], "r²SCAN+rVV10": {"reaction_energy_with_the_by_product_in_the_gas_eV": 0.91}, "notes_on_the_results": {"doubts": ["Its saddle wasn't followed down to the reactants and the products."]}}], "notes_on_the_results": {"doubts": ["The whole precursor binds more strongly once it has entered between the inhibitors, which is listed as a reaction."]}}}, "precursor_on_a_layer_with_one_molecule_missing": {"Mo(110)": {"note": "These take the layer as given, though r²SCAN+rVV10 doesn't show it to stay at 150 or 250 or 350 °C.", "cell": "1.54 nm², with 140 atoms in the slab and its layer, 2×2 k-points and a cutoff of 540 eV", "doubts": ["Some of these results are doubtful; see the notes after them."], "whole_molecule": {"held_by": "bonding of its C to the face's Mo, bonding of its Mo to the face's Mo and bonding of its O to the face's Mo", "shortest_distances_Å": {"its C to the face's Mo": 2.16, "its Mo to the face's Mo": 2.81}, "height_of_its_Mo_above_the_undisturbed_layer's_highest_heavy_atom_Å": -2.3, "bader_charge_of_the_bound_molecule_e": -3.57, "binding_energy_eV": {"r²SCAN+rVV10": -5.84, "rev-vdW-DF2": -5.26, "optB88-vdW": -5.15, "spread": "0.69 eV (12%)"}, "vibrations": "estimated", "desorption": {"log10_prefactor_per_second_at_250_C": 20.8, "log10_rate_constant_per_second": {"r²SCAN+rVV10": [-48.5, -35.3, -26.3], "rev-vdW-DF2": [-41.6, -29.7, -21.6], "optB88-vdW": [-40.3, -28.6, -20.7], "spread": [8.2, 6.7, 5.6]}}}, "reactions": "No further reaction was searched, since in the learned potential the precursor reacts freely with the face itself. The products of scission of its Mo–CO bond didn't keep their bonds as DFT relaxed them.", "notes_on_the_results": {"doubts": ["It counts as whole here, but has taken so much charge from the surface that it has all but reacted."]}}}, "comparison": {"about": "These are calculated steps on ideal slabs, and no forecast of whether or where a film grows, even where the methods agree. A rule that we built on such steps called 22 of 50 published cases of selective deposition rightly (44%), where always saying “no selectivity” gets 25. What follows comes from the same states as the rates above. The precursor's uptake is how often an empty site gains it for at least a second. Where the bound molecule stays that long, every collision is assumed to count, less any that a calculated saddle before that state turns back. Otherwise it's the collisions times the chance of its likeliest reaction that leaves its central atom there. It has a range where a product can fall back or carry that atom off, or where the whole molecule, if it ignored its neighbours, would fill most sites but leaves within a second, as the further step that uses that state up takes a second or no time. Where r²SCAN+rVV10 has a by-product leave within that second, its calculated exit is the further step, and gives no range. By our own criterion the inhibitor stays where a lone molecule takes the layer's form within 100 s at 100 Pa, and then can't return to the gas within a second. A form that loses an H to a metal, or an acidic one to a bare metallic nitride's N or a metal's adsorbed O (whose hop to the metal is assumed), stays instead unless it's over 0.2 eV uphill in free energy, with that H adsorbed or gone as H₂ at 0.1 Pa, and always where we lack the H's energy. The layer is then taken to be complete, unless heat removes one of its molecules, or takes one over the top of a scission on a metal (other than a β hydrogen's), within a second, which may only thin it, and the precursor then has no rate. Nor has it where a form that wouldn't last crosses such a top, or loses one of two fragments other than H, sooner than it returns to the gas. Otherwise, where no form stays the surface is taken to be clean, though a few molecules may still break there, and where only another form does, whose layer wasn't calculated, the precursor has no rate. A layer is full by our own cut-off on what a further molecule gains, and a missing molecule's site is as it was before the inhibitor came. Further bonds, cross-links and reactions of a molecule's leftover ligands are left out, and only a few sorts of loss were searched. A form that has given off a by-product is assumed not to return, though on a hydroxylated oxide it might, by taking a neighbouring OH's proton.", "the_inhibitor's_fate": {"Mo(110)": {"note": "These leave out a possible way of decomposing, which wasn't searched.", "r²SCAN+rVV10": ["thins or decomposes", "thins or decomposes", "thins or decomposes"], "rev-vdW-DF2": ["thins or decomposes", "thins or decomposes", "thins or decomposes"], "optB88-vdW": ["thins or decomposes", "thins or decomposes", "thins or decomposes"]}, "Si₃N₄": {"r²SCAN+rVV10": ["reacts too slowly to stay", "reacts too slowly to stay", "reacts too slowly to stay"], "rev-vdW-DF2": ["reacts too slowly to stay", "reacts too slowly to stay", "reacts too slowly to stay"], "optB88-vdW": ["reacts too slowly to stay", "reacts too slowly to stay", "reacts too slowly to stay"], "HSE06-D3(BJ)": ["reacts too slowly to stay", "reacts too slowly to stay", "reacts too slowly to stay"], "ωB97M-V": ["reacts too slowly to stay", "reacts too slowly to stay", "reacts too slowly to stay"]}}, "log10_of_the_precursor's_uptake_on_Mo(110)_over_that_on_Si₃N₄": {"without the inhibitor": {"r²SCAN+rVV10": ["6.9 to 13.5", "6.8 to 12.0", "6.7 to 11.0"], "rev-vdW-DF2": ["7.5 to 15.4", "7.3 to 13.5", "7.2 to 12.2"], "optB88-vdW": ["4.8 to 12.3", "5.1 to 11.0", "5.3 to 10.1"], "spread": [3.1, 2.5, 2.1]}}, "at_250_C": {"the inhibitor": "By r²SCAN+rVV10, on Mo(110) the inhibitor thins or decomposes, and on Si₃N₄ it reacts too slowly to stay. On Mo(110) heat breaks up a better-held molecule of the layer in very roughly 10^-11 s (C₆H₁₇N₂Si* → CH₂* + C₅H₁₅N₂Si*, -0.4 eV), though its fragments may rejoin. What that leaves can differ from the calculated gap.", "without the inhibitor": "By r²SCAN+rVV10, on Mo(110) the precursor binds by 5.9 eV and stays, and is assumed to be taken up at every collision, which is an upper limit, as any barrier on its way in is left out. On Mo(110) its bound state already has a bond far longer than in the gas, and so is partly reacted. On Si₃N₄ the precursor is taken up by reacting (Mo(cht)(CO)₃ → Mo(cht)(CO)₂* + CO), at about 10^-8 s⁻¹, or at very roughly 10^-3 s⁻¹ if the product of another path (N–H* + Mo(cht)(CO)₃ → N–Mo(CO)₃(cht·H)*), which can fall back, is used up at once. Its calculated uptake is at least tenfold faster on Mo(110) by all 3 methods."}}, "run_times": {"about": "Measured hours of all the calculations that this pair draws on, most of which other records share. A card is a GPU.", "programs": ["dft", "dft", "PET-MAD-S 1.6.0", "simple-dftd3 1.7"], "r²SCAN+rVV10": {"core_hours": 1556.06, "card_hours": 1.8}, "rev-vdW-DF2": {"core_hours": 133.76}, "optB88-vdW": {"core_hours": 125.53}, "HSE06-D3(BJ)": {"core_hours": 2.06, "card_hours": 0.08}, "ωB97M-V": {"core_hours": 11.38, "card_hours": 0.15}, "searches, and other runs": {"core_hours": 429.26, "card_hours": 0.2}}}